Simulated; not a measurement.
{"material": "amorphous Zn₆₄Al₃₆ oxide", "family": "amorphous oxide semiconductors", "design": {"base": "Zn", "second": "Al", "second_percent": 36, "third": null, "third_percent": 0, "fourth": null, "fourth_percent": 0}, "nominal_atomic_percent": {"Al": 16.51, "O": 54.13, "Zn": 29.36}, "method": "One cell of this glass, which learned potentials quenched from the melt and DFT then relaxed. One cell's values scatter about the glass's. Springs kept the hot anions from pairing. So fast a quench leaves more disorder than a real glass has, and the composition may really crystallise or unmix. VASP then calculated the cells in r²SCAN+rVV10 at one k-point, without spin. A cell counts as relaxed if no force is over 0.15 eV/Å. A learned potential proposes how the ions follow a strain or a field, and directions in which it slides are pinned. That can leave one cell's modulus a fifth too high. The moduli are Voigt's averages, an upper bound. Neighbours are counted within 1.32 times the cation's usual distance to its three nearest anions, and their means are over the cations. The mean bond length averages each kind of bond's median. The formation energy is from the elements' crystals and molecules, whose runs had their own cutoff and k-meshes, with no correction. The electrons' responses are plain r²SCAN's. The spectrum is of independent electrons on a finer mesh, with the empty bands raised by HSE06's shift. Tauc's line is fitted where α is 30,000 to 200,000 per cm, and no gap is given where it ends well below the cells' lowest transitions. The index is at 633 nm, from ε∞ in a finite field, with that spectrum's dispersion.", "check_against_measurements": {"summary": "Against measurements on dense films and bulk glasses of oxides and oxynitrides, this method's mean error, and its root-mean-square error in a change, were: density 1% low and 5% (45 cases); Young's modulus 18% low and 21% (29 cases); index 1% high and 3% (34 cases); dielectric constant κ 3% low and 37% (76 cases); Tauc gap 13% low and 23% (31 cases, and 1 with no value). Over amorphous materials of all sorts, they were 1% high and 2% for 50 bond lengths, and 1% high and 13% for 53 coordination numbers. No formation energy or thermal conductivity was compared.", "properties": {"density": {"bar": "met", "least_change_taken_as_resolved": "12%"}, "Young's modulus": {"bar": "missed, with an error in a change of 21% (23% among films), against a bar of 11% and 64% for predicting no change", "least_change_taken_as_resolved": "26%"}, "refractive index": {"bar": "missed, with an error in a change of 4.1% among films, against a bar of 3.5% and 19% for predicting no change", "least_change_taken_as_resolved": "7%"}, "dielectric constant κ": {"bar": "missed, with an error in a change of 37% (45% among films), against a bar of 15% and 90% for predicting no change", "least_change_taken_as_resolved": "57%"}, "mean bond length": {"bar": "missed, with an error in a change of 2.7% among films, against a bar of 2% and 22% for predicting no change", "least_change_taken_as_resolved": "4%"}, "mean coordination number": {"bar": "missed, with an error in a change of 13% (15% among films), against a bar of 10% and 69% for predicting no change", "least_change_taken_as_resolved": "17%"}}}, "atoms_in_the_cell": {"Al": 16, "O": 53, "Zn": 29}, "density_g_per_cm3": 4.697, "youngs_modulus_gpa": 114.619, "mean_coordination": 4.356, "mean_bond_length_angstrom": 1.923, "formation_energy_ev_per_atom": -2.226, "bulk_modulus_gpa": 113.464, "shear_modulus_gpa": 43.037, "failures": [], "structure_from_the_learned_potential": {"cubic_cell_side_angstrom": 10.405, "positions_angstrom": {"Al": [[7.093, 4.675, 1.074], [7.734, 2.498, 6.464], [3.36, 2.757, 9.936], [8.53, 4.254, 8.451], [5.644, 9.666, 2.123], [3.14, 7.397, 8.869], [3.868, 1.309, 2.359], [1.814, 1.172, 4.888], [0.096, 9.928, 10.186], [1.292, 3.956, 3.157], [4.077, 1.526, 7.11], [0.162, 8.715, 5.013], [10.144, 0.42, 6.809], [8.383, 9.883, 3.287], [4.278, 4.514, 2.762], [5.149, 6.961, 0.952]], "O": [[4.682, 8.22, 5.357], [6.433, 5.497, 7.158], [4.34, 3.267, 6.963], [1.736, 2.868, 4.431], [5.158, 7.996, 2.407], [7.364, 9.611, 1.874], [0.073, 0.422, 8.657], [6.955, 8.301, 7.563], [3.892, 6.285, 7.744], [0.25, 3.064, 2.031], [7.204, 5.936, 4.535], [9.109, 6.02, 8.106], [1.67, 9.737, 0.522], [1.436, 7.332, 8.592], [9.778, 3.261, 9.26], [9.536, 7.135, 5.163], [5.012, 3.24, 9.96], [0.488, 0.051, 5.163], [2.854, 2.028, 1.025], [5.477, 5.323, 1.625], [4.749, 0.262, 0.939], [5.155, 0.366, 3.409], [2.019, 3.764, 9.394], [6.667, 2.973, 5.187], [7.25, 2.937, 1.442], [7.32, 2.893, 8.16], [3.607, 6.997, 0.124], [8.941, 3.876, 6.544], [0.784, 1.903, 6.647], [9.838, 9.014, 6.777], [7.267, 0.458, 9.627], [1.338, 4.951, 6.788], [8.323, 5.75, 1.806], [2.159, 7.522, 2.777], [8.439, 0.907, 6.745], [6.408, 7.578, 10.319], [3.655, 9.0, 8.364], [3.23, 1.419, 8.718], [8.266, 1.203, 3.544], [9.431, 8.483, 10.073], [2.332, 0.576, 3.152], [5.579, 0.672, 6.814], [0.557, 5.805, 0.27], [3.14, 0.6, 5.918], [4.305, 5.422, 4.316], [1.787, 8.011, 5.434], [0.239, 5.029, 4.058], [2.604, 4.69, 2.239], [4.698, 2.822, 2.863], [9.8, 0.799, 0.795], [9.952, 9.021, 3.278], [7.27, 9.121, 4.505], [7.452, 4.936, 9.777]], "Zn": [[1.013, 5.45, 8.675], [1.164, 2.248, 8.443], [8.29, 5.721, 6.188], [0.464, 3.9, 0.348], [1.169, 1.299, 1.595], [7.168, 6.665, 8.789], [5.684, 4.0, 8.306], [10.051, 7.788, 8.226], [8.114, 8.394, 6.048], [6.964, 10.286, 7.797], [3.03, 9.1, 6.514], [3.346, 10.178, 9.9], [3.208, 4.73, 6.854], [9.354, 6.764, 0.608], [8.926, 2.123, 2.027], [0.326, 3.576, 5.782], [1.456, 9.224, 2.482], [5.35, 7.244, 6.938], [5.805, 4.656, 5.327], [2.114, 6.388, 1.272], [6.157, 1.8, 0.143], [8.828, 1.571, 9.377], [8.973, 5.952, 3.579], [3.385, 7.24, 4.172], [6.484, 2.107, 3.49], [5.477, 10.081, 5.185], [6.189, 7.441, 3.995], [0.946, 6.255, 5.451], [7.554, 9.119, 0.031]]}}, "structure_relaxed_by_dft": {"cubic_cell_side_angstrom": 10.393, "positions_angstrom": {"Al": [[7.067, 4.671, 1.101], [7.709, 2.488, 6.478], [3.359, 2.775, 9.932], [8.51, 4.241, 8.459], [5.625, 9.656, 2.115], [3.162, 7.367, 8.841], [3.858, 1.308, 2.366], [1.81, 1.179, 4.89], [0.112, 9.898, 10.175], [1.272, 3.953, 3.157], [4.072, 1.553, 7.091], [0.157, 8.709, 5.008], [10.146, 0.418, 6.806], [8.381, 9.868, 3.281], [4.246, 4.5, 2.817], [5.137, 6.939, 0.97]], "O": [[4.69, 8.214, 5.34], [6.435, 5.513, 7.161], [4.312, 3.287, 6.923], [1.753, 2.87, 4.418], [5.13, 7.987, 2.414], [7.347, 9.58, 1.884], [0.112, 0.408, 8.646], [6.942, 8.299, 7.572], [3.882, 6.257, 7.688], [0.242, 3.059, 2.028], [7.174, 5.939, 4.534], [9.095, 6.004, 8.101], [1.686, 9.716, 0.523], [1.456, 7.316, 8.574], [9.758, 3.226, 9.243], [9.507, 7.127, 5.169], [5.005, 3.281, 9.962], [0.482, 0.056, 5.15], [2.857, 2.029, 1.026], [5.457, 5.319, 1.697], [4.742, 0.267, 0.936], [5.141, 0.361, 3.402], [2.0, 3.756, 9.406], [6.678, 2.959, 5.173], [7.229, 2.933, 1.466], [7.272, 2.913, 8.156], [3.617, 6.942, 0.103], [8.923, 3.862, 6.553], [0.805, 1.894, 6.631], [9.834, 9.004, 6.768], [7.249, 0.464, 9.633], [1.377, 4.932, 6.737], [8.293, 5.762, 1.815], [2.15, 7.494, 2.768], [8.443, 0.918, 6.786], [6.396, 7.555, 10.323], [3.68, 8.976, 8.349], [3.249, 1.438, 8.709], [8.267, 1.197, 3.543], [9.423, 8.469, 10.048], [2.325, 0.571, 3.15], [5.585, 0.709, 6.808], [0.548, 5.79, 0.25], [3.144, 0.594, 5.91], [4.207, 5.353, 4.433], [1.783, 8.004, 5.417], [0.207, 5.011, 4.057], [2.591, 4.691, 2.256], [4.679, 2.816, 2.891], [9.793, 0.779, 0.795], [9.942, 8.994, 3.278], [7.268, 9.126, 4.512], [7.462, 4.933, 9.799]], "Zn": [[1.123, 5.413, 8.628], [1.18, 2.242, 8.43], [8.293, 5.712, 6.188], [0.435, 3.89, 0.338], [1.169, 1.298, 1.587], [7.168, 6.655, 8.795], [5.619, 4.031, 8.28], [10.053, 7.749, 8.201], [8.102, 8.397, 6.062], [6.934, 10.274, 7.809], [3.009, 9.091, 6.515], [3.355, 10.169, 9.877], [3.278, 4.812, 6.512], [9.329, 6.728, 0.569], [8.915, 2.116, 2.019], [0.313, 3.568, 5.774], [1.471, 9.207, 2.481], [5.344, 7.253, 6.936], [5.84, 4.645, 5.34], [2.1, 6.371, 1.249], [6.145, 1.824, 0.128], [8.821, 1.539, 9.344], [8.949, 5.961, 3.574], [3.381, 7.269, 4.166], [6.481, 2.1, 3.478], [5.449, 10.096, 5.187], [6.209, 7.473, 3.993], [0.928, 6.244, 5.437], [7.553, 9.105, 0.037]]}}, "run_times": ["melt and quench on the learned potential PET-MAD-S 1.6 (with VASP's single points, to correct its pressure), 6 runs (96 to 98 atoms): 1,553 to 3,204 s each on 16 vCPUs (AMD EPYC, Intel Xeon).", "r²SCAN+rVV10 relaxation in VASP, 6 runs (96 to 98 atoms): 612 to 2,381 s each on 16 vCPUs (AMD EPYC, Intel Xeon).", "r²SCAN response to a field in VASP, 4 runs (96 to 98 atoms): 1,398 to 2,288 s each on 16 vCPUs (AMD EPYC).", "r²SCAN+rVV10 force constants in VASP, 4 runs (96 to 98 atoms): 1,053 to 1,606 s each on 16 vCPUs (AMD EPYC).", "r²SCAN+rVV10 elastic constants in VASP, 6 runs (96 to 98 atoms): 1,894 to 4,819 s each on 16 vCPUs (AMD EPYC, Intel Xeon).", "HSE06 levels in VASP, 4 runs (96 to 98 atoms): 170 to 257 s each on 16 vCPUs (AMD EPYC, Intel Xeon).", "r²SCAN optical spectrum in VASP, 4 runs (96 to 98 atoms): 1,262 to 2,691 s each on 16 vCPUs (AMD EPYC)."]}